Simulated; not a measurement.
{"formula": "FrLa(CO3)2", "space_group": "C2/c", "property": "spin–orbit splittings at the band edges", "method": {"name": "r²SCAN with spin–orbit coupling", "program": "dft", "known_error": "In our tests on 11 semiconductors with no atom heavier than tellurium, r²SCAN's split-off energies were typically 5% under the measured ones (in Carrier and Wei, arXiv:cond-mat/0403409), while its gaps are usually too narrow, and its spin splittings have had only one test against measurement (Sakano et al., arXiv:1205.3005)."}, "notes": ["The bands, and so the gap, were made self-consistent with spin–orbit coupling, with no atom moved.", "The crystal has an inversion, which with time reversal keeps every level twofold, so no band's spins are split.", "Coordinates of k are in the reciprocal axes of the conventional cell.", "The remaining notes are on the crystal's structure and ground state.", "Nearly all the compounds of Fr from which the hull is built are copies of like elements' compounds, so a missing competing phase is likelier than usual.", "The gap in r²SCAN is typically 20 to 30% too narrow, by our tests."], "values": {"r²SCAN_gap_without_the_coupling_eV": 4.76, "r²SCAN_gap_with_the_coupling_eV": 4.76, "valence_top_at": "zone-boundary point k = (0, 1, 0)", "conduction_bottom_at": "zone-boundary point k = (0, 1, 0)", "valence_spin_splitting_meV": 0, "valence_spin_splitting_coefficient_α_eV_Å": 0, "conduction_spin_splitting_meV": 0, "conduction_spin_splitting_coefficient_α_eV_Å": 0}, "structure": {"cell": {"a": 9.394, "b": 9.705, "c": 7.637, "beta": 111.59}, "sites": [["Fr", "4e", 0, 0.1039, 0.25], ["La", "4e", 0, 0.6017, 0.25], ["C", "8f", 0.221, 0.3782, 0.2424], ["O", "8f", 0.0897, 0.3836, 0.1017], ["O", "8f", 0.1798, 0.2135, 0.749], ["O", "8f", 0.2556, 0.0309, 0.628]], "relaxed_in": "r²SCAN", "starting_structure": "a guess, made by putting other elements into another crystal's structure, with its cell estimated from like compounds, by learned potentials and a fit to DFT's volumes"}, "ground_state": {"method": "r²SCAN", "program": "dft", "energy_above_hull_meV_per_atom": 0, "magnetic_order": "none"}, "notes_on_the_results": {"notes": ["Without the coupling, neither edge is a threefold level that lies clear of the other bands, so no split-off energy is given."]}, "run_times": {"this_property": ["r²SCAN+SOC single point with band energies (20 atoms, 36 k-points, with a search for the band edges over many further k-points): 4.2 min on 16 vCPUs (Intel Xeon)."]}}